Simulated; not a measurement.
{"formula": "TaVRu", "space_group": "I4mm", "property": "magnetic ordering temperature, exchange couplings and magnons", "method": {"name": "r²SCAN linear response, with a classical Monte Carlo", "program": "The DFT code and UppASD 6.0.2"}, "notes": ["The spins are turned slightly, with all the electrons free to relax, and the energy is mapped on E = −Σ J e·e over pairs of unit vectors, so a positive J favours parallel spins.", "The Curie–Weiss temperature is much rougher than an ordering temperature, and can have the wrong sign where couplings compete.", "A coupling's neighbours are the number of such pairs that an atom of its first site has, on average.", "The values leave out spin–orbit coupling."], "caution": "Some of these results are doubtful; see the notes after them.", "values": {"neel_temperature_K": 87, "mean_field_temperature_K": 102, "curie_weiss_temperature_K": 79, "model_keeps_the_order": true, "magnon_bandwidth_meV": 141, "mean_spins_with_what_they_induce_μB": {"V": 0.44}, "chief_couplings": [{"pair": "V–V", "distance_Å": 3.08, "neighbours": 4, "spins": "parallel", "J_meV": 2.17}, {"pair": "V–V", "distance_Å": 4.36, "neighbours": 4, "spins": "parallel", "J_meV": 1.33}, {"pair": "V–V", "distance_Å": 5.18, "neighbours": 8, "spins": "opposed", "J_meV": -1.09}, {"pair": "V–V", "distance_Å": 6.17, "neighbours": 4, "spins": "parallel", "J_meV": 1.01}, {"pair": "V–V", "distance_Å": 6.77, "neighbours": 16, "spins": "opposed", "J_meV": 0.44}, {"pair": "V–V", "distance_Å": 8.05, "neighbours": 8, "spins": "opposed", "J_meV": -0.45}]}, "structure": {"cell": {"a": 3.084, "c": 9.398}, "sites": [["Ta", "2a", 0, 0, 0], ["V", "2a", 0, 0, 0.3312], ["Ru", "2a", 0, 0, 0.6714]], "relaxed_in": "r²SCAN", "starting_structure": "a calculated one from the Alexandria database"}, "ground_state": {"method": "r²SCAN", "program": "dft", "energy_above_hull_meV_per_atom": 56, "magnetic_order": "antiferromagnetic", "kind_of_order_is_decided_in_this_method": false}, "notes_on_the_results": {"notes": ["In this calculation it is a metal.", "All of one atom's couplings add up to: V +26.5 meV. In such a sum each counts as positive where it favours this order. The model fades them out between 12 and 24 Å, and each sum is of the faded ones, though the chief couplings are given whole. In the model, parallel spins lie 3.1 meV per spin above this order, with the structure held.", "In the model this order is stable against every small turn, so no spiral, canting or other order lies lower. But the DFT code, with all the couplings that its k-mesh gives and none faded out, warned that the order is unstable. So it is doubtful that the order holds, though the model keeps it.", "Moments this small change their size as they turn, which the model leaves out, so the temperatures may be wrong by a factor of two or more. Couplings that oppose this order cancel 33% of those that favour it. The Monte Carlo's figure is sensitive to errors in that share.", "The magnons are from linear spin-wave theory without anisotropy, and long waves travel at 18 km/s. But the long waves depend too much on distant couplings for that to be given as a value. The higher magnons would be broadened by the electrons' spin flips. The model holds these small moments at a fixed size, so its magnons may be far off.", "The response is on a k-mesh of 972 points, with a smearing of 0.1 eV.", "A metal's distant couplings converge slowly. In our test on 142 metals of up to 16 atoms, by the force theorem, a k-mesh 1.5 times as fine, with the couplings faded out by 36 Å, changed the mean-field temperature by a median 1%. It changed those stiffnesses and magnon speeds that we would give as values by a median 3%, and one in ten by over 14%, and it reversed the order's stability against small turns in 9 of the metals.", "The remaining notes are on the crystal's structure and ground state.", "The magnetic order is undecided, since the lowest states are too close to rank with confidence. DFT often gives a metal weak moments that the real one lacks, so this one's may not be real."]}, "run_times": {"this_property": ["r²SCAN single point (6 atoms, 144 k-points, spin-polarised, light settings): 6 s on 4 vCPUs (AMD EPYC).", "r²SCAN single point with exchange couplings (6 atoms, 972 k-points, spin-polarised): 21 min on 8 vCPUs (Intel Xeon).", "UppASD, classical Heisenberg Monte Carlo temperature scan with the model's ground state and spin waves (2 spins and 1,268 couplings per cell, supercells of some thousands of spins): 5.8 min on 4 vCPUs (AMD EPYC).", "Together these used 3.1 vCPU-hours."]}}